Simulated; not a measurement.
{"formula": "Ca2Ag9Sn", "space_group": "R-3m", "property": "relaxed structure and formation energy", "method": {"name": "r²SCAN", "program": "dft", "known_error": "On alloys and other crystals with few anions or none in our tests, it missed measured formation enthalpies by 0.05 eV per atom and volumes by 1.5% on average. Its competing phases and elements may have used any of our builds. Put on one zero, their energies agreed within 0.13 meV per atom in nine of ten, but about one magnetic run in fifty ended in another state."}, "notes": ["A learned potential took the relaxation's first steps, and DFT finished it. No distortion of lower symmetry was looked for, except any that an order of spins or orbitals brings, so the crystal may be unstable against one.", "The values with spin–orbit coupling rest on a further run, with no atom moved. All the others leave it out.", "The hull is built from a list of measured and predicted phases of these elements, in the same method. Most of those were relaxed by a learned potential and then loosely by DFT, which in a few left the potential's cell as it was.", "In our tests the cohesive energies of 22 transition metals missed by 0.4 eV per atom on average, and a compound carries its elements' errors in proportion.", "The states at the Fermi level are averaged over about 0.1 eV.", "A label such as Ag1 counts that element's sites, in the structure's order.", "The formation energy is relative to fcc Ca, fcc Ag and grey Sn.", "Our list of phases has no other structure of this formula, so none was compared.", "r²SCAN puts grey tin, the reference for Sn, about 0.1 eV per atom too far below white tin, the metal (against the real difference in Mehl et al., arXiv:2010.07168). So a metal's formation energy can be about 0.1 eV too high for each Sn atom, as our fit to measured intermetallics also finds, with a wide scatter. That changes its energy above the hull only where elemental Sn is a competing phase."], "structure": {"cell": {"a": 5.637, "c": 27.339}, "sites": [["Ca", "6c", 0, 0, 0.366], ["Ag", "3a", 0, 0, 0], ["Ag", "6c", 0, 0, 0.1666], ["Ag", "18h", 0.1645, 0.8355, 0.749], ["Sn", "3b", 0, 0, 0.5]], "relaxed_in": "r²SCAN", "before_relaxation": {"source": "a calculated one from the Alexandria database", "space_group": "R-3m", "cell": {"a": 5.668, "c": 27.861}, "sites": [["Ca", "6c", 0, 0, 0.3651], ["Ag", "3a", 0, 0, 0], ["Ag", "6c", 0, 0, 0.1667], ["Ag", "18h", 0.1647, 0.8353, 0.749], ["Sn", "3b", 0, 0, 0.5]]}}, "values": {"formation_energy_eV_per_atom": -0.097, "energy_above_hull_meV_per_atom": 126, "cohesive_energy_eV_per_atom": 2.87, "band_gap_eV": 0.0, "states_at_fermi_level_per_eV_per_atom": 0.31, "unenhanced_sommerfeld_coefficient_mJ_per_K2_per_mol_of_atoms": 0.74, "density_g_per_cm3": 7.74, "volume_Å3_per_atom": 20.9, "magnetic_order": "none", "formation_energy_with_spin_orbit_eV_per_atom": -0.097, "band_gap_with_spin_orbit_eV": 0.0, "states_at_fermi_level_with_spin_orbit_per_eV_per_atom": 0.31, "dimensions_of_bonding": 3, "is_polar": false, "nearest_neighbours_Å": {"Ag–Ag": 2.78, "Ca–Ag": 3.13, "Ag–Sn": 3.25}, "neighbours": {"Ca": "12 Ag (6 at 3.13, 3 at 3.37 and 3 at 3.53 Å), 1 Sn at 3.66 Å and 3 Ca at 3.71 Å", "Ag1": "6 Ag at 2.79 Å and 6 Ca at 3.37 Å [icosahedron]", "Ag2": "9 Ag (3 at 2.81, 3 at 2.83 and 3 at 3.25 Å) and 3 Sn at 3.25 Å", "Ag3": "7 Ag at 2.78 to 2.86 Å, 3 Ca (2 at 3.13 and 1 at 3.53 Å) and 2 Sn at 3.64 Å [distorted icosahedron]", "Sn": "18 Ag (6 at 3.25 and 12 at 3.64 Å) and 2 Ca at 3.66 Å"}, "lowest_mixture_of_other_formulas": [{"formula": "Ca2Ag7", "space_group": "Cmcm", "share_of_atoms": 0.375, "formation_energy_eV_per_atom": -0.218, "structure_is_from": "the Materials Project"}, {"formula": "Ag", "share_of_atoms": 0.375}, {"formula": "CaAgSn", "space_group": "P-6m2", "share_of_atoms": 0.25, "formation_energy_eV_per_atom": -0.564, "structure_is_by_analogy": true}], "energy_above_that_mixture_meV_per_atom": 126}, "notes_on_the_results": {"notes": ["No lower state came from starting with parallel spins."]}, "run_times": {"relaxation_and_ground_state": ["The learned potential PET-MAD, first guess at the structure, which DFT may not use (12 atoms): 13 s on 4 vCPUs (AMD EPYC).", "r²SCAN single point, 5 runs (12 atoms): from 19 s (32 k-points, spin-polarised) to 45 s (196 k-points, spin-polarised, light settings) on 4 vCPUs (Intel Xeon), summing to 2.5 min.", "r²SCAN relaxation, 2 runs (12 atoms, 5 steps): 12 s (196 k-points) and 20 s (392 k-points) on 16 vCPUs (Intel Xeon).", "r²SCAN single point with band energies (12 atoms, 196 k-points, bands at 98 k-points): 13 s on 16 vCPUs (Intel Xeon).", "r²SCAN single point with density of states (12 atoms, 108 k-points, 864-point k-mesh for the density of states): 12 s on 16 vCPUs (Intel Xeon).", "r²SCAN+SOC single point with density of states (12 atoms, 108 k-points, 864-point k-mesh for the density of states): 33 s on 16 vCPUs (Intel Xeon).", "Together these used 35 vCPU-minutes."]}}